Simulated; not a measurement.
{"formula": "SrNiSn3", "space_group": "Pmn2_1", "property": "orbital make-up of the electronic states", "method": {"name": "r²SCAN, with Löwdin's projections of the states", "program": "our DFT code", "known_error": "In our tests on 61 crystals, our DFT code and VASP agreed within 0.05 eV on a centre and 1 point on a share nine times in ten, but another choice of orbitals often changes a share by 10 to 60% of itself, and typically moves a centre by 0.1 eV, or by 0.3 for an early metal's d and 0.7 for a metal's p."}, "notes": ["Our DFT code projects the states on free atoms' orbitals, made orthogonal by Löwdin's method, and our own script averages over energy, so counts and shares are approximate.", "A shell's centre is the mean energy of the middle 80% of its filled states, over all its element's atoms, and its marks are the means around their 10% and 90% points. Its count includes its share of the bonds, so a formally empty shell has one too.", "Energies are from the Fermi level, and states are counted down to −12 eV, or −17 for Sn 5s and Sn 5p. A shell may have gaps between its marks, so its centre is a mean and needn't be a level. Weight in a distant band can pull a mark far out, and the centre too.", "Densities of states are of both spins, and are converged to about 5%, except beside narrow peaks and in dips. Those at the Fermi level are averaged over about 0.1 eV, so beside a steep edge they take in its tail.", "The rest of the states lies in shells that aren't named, such as most elements' outer s, or in no orbital, as between the atoms. Most metals' empty p shells aren't projected on, so their neighbours' counts and shares take in part of that weight.", "The empty d shell of Sr is projected on for the shares, and not for the counts.", "The d shell of Sr is wide enough to take in part of the neighbours' states, so its weight at the Fermi level can be too high.", "These states are calculated without spin–orbit coupling, which would split Sn 5p."], "caution": "The crystal's structure or ground state is in some doubt; see the notes after the results.", "structure": {"cell": {"a": 6.66, "b": 6.068, "c": 6.129}, "sites": [["Sr", "2a", 0, 0.145, 0], ["Ni", "2a", 0, 0.5974, 0.2504], ["Sn", "2a", 0, 0.8853, 0.538], ["Sn", "4b", 0.243, 0.3403, 0.4523]], "relaxed_in": "r²SCAN", "starting_structure": "a calculated one from the Alexandria database"}, "values": {"filled_shells": {"Ni 3d": {"electrons_per_atom": 8.9, "centre_eV": -1.98, "lower_mark_eV": -2.9, "upper_mark_eV": -1.0}, "Sn 5s": {"electrons_per_atom": 1.6, "centre_eV": -7.1, "lower_mark_eV": -9.3, "upper_mark_eV": -3.0}, "Sn 5p": {"electrons_per_atom": 2.9, "centre_eV": -2.51, "lower_mark_eV": -6.3, "upper_mark_eV": -0.6}}, "states_at_the_fermi_level_per_eV_per_atom": 0.35, "mean_states_per_eV_per_atom_in_ranges_from_the_fermi_level": {"−1.5 to 0 eV": 0.72, "−0.3 to 0 eV": 0.47, "0 to 0.3 eV": 0.28, "0 to 1.5 eV": 0.36}, "shares_at_the_fermi_level_percent": {"Sn 5p": 57, "Ni 3d": 16, "Sr 4d": 14, "Sn 5s": 8, "the rest": 5}, "states_at_the_fermi_level_per_eV_per_atom_of_its_element": {"Sr 4d": 0.25, "Ni 3d": 0.29, "Sn 5s": 0.047, "Sn 5p": 0.33}}, "ground_state": {"method": "r²SCAN", "program": "our DFT code", "energy_above_hull_meV_per_atom": 46, "magnetic_order": "none"}, "notes_on_the_results": {"notes": ["Within 1.5 eV of the Fermi level the density of states, per eV and atom and averaged over about 0.1 eV, is highest (1.11) at −1.40 eV. Within 1.5 eV of the Fermi level it is lowest (0.27) at +0.10 eV.", "The remaining notes are on the crystal's structure and ground state.", "Another structure of this formula, a measured one (COD 1523462) in space group I4mm, lies 39 meV per atom below the crystal."]}, "run_times": {"this_property": ["Our DFT code, r²SCAN single point with density of states, 2 runs (10 atoms, 6×6×6 k-mesh, 1,210-point k-mesh for the density of states): 1.7 to 2.0 min each on 16 vCPUs (Intel Xeon).", "Of these, the runs added for the analysis of the shells (methods run: r²SCAN) used 31 vCPU-minutes.", "Of these, the runs added for the analysis of the Fermi level (methods run: r²SCAN) used 28 vCPU-minutes.", "A calculation may also rest on runs that weren't added for it."]}}